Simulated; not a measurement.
{"material": "Pt(001) on WO₃(010) (monoclinic tungsten trioxide structure)", "family": "metal films on oxides and halides", "design": {"metal": "Pt(001)", "substrate": "WO3(010)"}, "interface": "Pt(001) on WO₃(010) (monoclinic tungsten trioxide structure)", "metal_structure": "fcc", "model": "A clean film on a clean face, at 0 K. It is strained to a common cell with at least six of its atoms to a layer, and never to a smaller one or a multiple of that, even where the two lattices match, so it usually meets the face at many different sites. The work of adhesion is the work to part them, or twice the metal's surface energy if that is less. The contact angle follows from it by the Young–Dupré equation.", "method": "r²SCAN+rVV10 with PAW at 450 eV, in the DFT code. The learned potential PET-MAD searched for the face's reconstruction and the film's placing, and DFT relaxed the lowest that it found, with the ceramic's lower half held and the film's outer layers rigid. There is no dipole correction. Each material's crystal and surface energy, and an insulator's band edges, were calculated once beforehand, and aren't among this design's timed runs.", "check_against_measurements": {"summary": "The work of adhesion was compared with published wetting, mostly read at second hand (Harding 1970, Ogino 1973, Li 1992, Gladkikh 2015, and others). Nearly all is of liquid drops, whose works were divided by 0.78, the median ratio of the liquids' measured tensions to the calculated surface energies. On 46 pairs, changes were 0.73 J/m² off, against 0.84 for predicting none, but changes of substrate alone were no better than predicting none, and Fe, Co and Ni on silica came out about 1 J/m² too low. So the least change is supported only for a change of metal. A single contact angle, fitted to all pairs, does better, at 0.60. Pairs that reacted in the laboratory were left out, though some are allowed here, such as Ti on MgO. The angle was not scored, and the height and the barrier are unchecked. Three pairs that were found later, on Y₂O₃ and BaTiO₃, were missed by 0.4 to 0.6 J/m², and leave those figures nearly as they are. Only 16 of the listed crystals were compared, so the rest are unchecked, as are films of Sb, Bi and compounds.", "properties": {"work of adhesion": {"bar": "missed, with an error in a change of 0.73 J/m² where at most 0.45 was allowed, and 73% of signs right where 80% were needed", "least_change_taken_as_resolved": "0.8 J/m²"}}, "failed": {"a work of adhesion's change between two substrates": "an error in a change of 0.68 J/m², against a bar of 0.45 and 0.60 for predicting no change"}}, "known_limit": "The work to part is the strained film's, while the metal's surface energy is the unstrained one. The contact angle, the cap on the work of adhesion and any interface energy therefore mix the two, and may be biased where the strain changes the film's area by over 5%, as it does in this cell. The size of that bias wasn't calculated.", "warnings": ["To fit the cell, the film is strained by over 7% in one direction, far more than a thick film would hold. The work to part is that strained film's, while the metal's surface energy, which sets the contact angle and caps the work of adhesion, is the unstrained one.", "A barrier below about 1 eV may be no barrier at all, since r²SCAN's Fermi level stops near its own conduction edge, which lies up to 0.8 eV below HSE06's.", "There is no Hubbard U, and no spin unless the metal is a magnet, so electrons that pass to the oxide's cations are poorly described."], "caution": "Some of these results are doubtful; see the notes after them.", "work_of_adhesion_J_per_m2": 0.59, "work_to_part_J_per_m2": 0.59, "work_to_part_before_sides_relax_J_per_m2": 0.79, "work_to_part_by_PET_MAD_J_per_m2": 0.43, "given_back_as_sides_relax_J_per_m2": {"film": 0.07, "ceramic": 0.13}, "contact_angle_degrees": 140, "metal_surface_energy_J_per_m2": 2.5, "ceramic_surface_energy_mean_of_both_faces_J_per_m2": 0.78, "first_layer_above_highest_ceramic_atom_angstrom": 2.02, "first_layer_to_nearest_ceramic_atom": {"Pt–O": {"least_angstrom": 2.03, "mean_angstrom": 3.03, "film_atoms": 8, "film_atoms_near_the_least": 2, "near_means_within_angstrom": 0.35}, "Pt–W": {"least_angstrom": 3.76, "mean_angstrom": 4.22, "film_atoms": 8, "film_atoms_near_the_least": 2, "near_means_within_angstrom": 0.35}}, "in_the_top_angstrom_of_a_cell_of_the_bare_face": "2 O", "area_angstrom2": 55.4, "film_principal_strains": [-0.0265, -0.0764], "angle_as_laid_between_film_shortest_in_plane_bond_and_face_shortest_repeat_degrees": 45.6, "k_mesh": [4, 4, 1], "electron_barrier_with_HSE06_edges_eV": 0.14, "ceramic_HSE06_gap_on_its_mesh_eV": 3.1, "barrier_range_over_the_middle_atoms_eV": 0.43, "barrier_definition": "The bulk's HSE06 conduction edge, lined up on the electrostatic potential at the slab's middle atoms, less the slab's r²SCAN+rVV10 Fermi level. The range is the span of those atoms' line-ups. That span is between single sites of a thin, relaxed slab, and isn't the mean's error. In 173 test designs the innermost atoms alone moved the mean by at most about 0.25 eV.", "bulk_HSE06_and_r2SCAN_edges_seconds_on_16_CPUs": 1172, "crystals": ["WO₃ is indexed in P21/c, with a = 7.277 Å, b = 7.432 Å, c = 10.402 Å, β = 132.9°, as DFT relaxed it. It started from the Crystallography Open Database's entry 2106382, which PET-MAD relaxed first."], "structure_relaxed_by_PET_MAD": {"cell_angstrom": [[-4.955, 5.329, 0.0], [-5.446, -5.329, 0.0], [0.0, 0.0, 35.18]], "elements": ["O", "O", "O", "O", "O", "W", "O", "W", "W", "O", "W", "O", "O", "O", "O", "O", "O", "O", "O", "O", "O", "W", "O", "W", "W", "O", "W", "O", "O", "O", "O", "O", "O", "O", "O", "O", "O", "W", "O", "W", "W", "O", "W", "O", "O", "O", "O", "O", "O", "O", "O", "O", "O", "W", "O", "W", "W", "O", "W", "O", "O", "O", "O", "O", "Pt", "Pt", "Pt", "Pt", "Pt", "Pt", "Pt", "Pt", "Pt", "Pt", "Pt", "Pt", "Pt", "Pt", "Pt", "Pt", "Pt", "Pt", "Pt", "Pt", "Pt", "Pt", "Pt", "Pt", "Pt", "Pt", "Pt", "Pt", "Pt", "Pt", "Pt", "Pt"], "positions_angstrom": [[-7.886, 0.267, 5.506], [-4.631, 2.788, 5.5], [-6.612, -3.973, 7.449], [-1.372, -1.205, 7.168], [-6.393, -1.299, 7.172], [-2.588, -0.074, 7.977], [-6.269, 1.454, 7.33], [-5.461, -2.696, 7.947], [-4.825, 2.874, 7.171], [-3.939, -1.248, 7.955], [-7.607, 0.231, 7.167], [-3.675, 1.396, 7.634], [-3.988, -3.794, 7.674], [-9.043, -1.163, 7.599], [-5.77, -2.612, 9.642], [-2.152, -0.018, 9.65], [-7.35, 0.025, 9.49], [-5.255, 2.887, 9.48], [-4.104, -1.154, 11.272], [-3.635, 1.543, 11.218], [-3.922, -3.795, 11.185], [-2.76, -0.066, 11.748], [-9.214, -1.071, 11.279], [-5.391, -2.744, 11.793], [-4.925, 2.899, 11.188], [-6.543, -4.106, 11.836], [-7.568, 0.192, 11.204], [-6.404, 3.903, 11.801], [-6.691, -1.37, 11.801], [-6.222, 1.307, 11.624], [-4.888, -2.607, 13.429], [-2.996, 0.11, 13.436], [-8.197, 0.11, 13.567], [-4.643, 2.722, 13.574], [-6.488, -4.032, 15.308], [-1.515, -1.368, 15.178], [-6.631, -1.447, 15.169], [-2.39, 0.208, 15.73], [-6.312, 1.223, 15.186], [-5.153, -2.463, 15.75], [-5.171, 2.595, 15.196], [-4.018, -1.1, 15.736], [-7.943, -0.099, 15.24], [-3.706, 1.512, 15.824], [-3.886, -3.818, 15.792], [-9.293, -1.181, 15.73], [-5.54, -2.502, 17.484], [-2.124, 0.048, 17.476], [-7.305, -0.095, 17.352], [-5.582, 2.767, 17.352], [-3.844, -1.186, 19.136], [-3.749, 1.512, 19.113], [-8.888, 1.378, 19.166], [-2.415, 0.224, 19.591], [-9.119, -1.273, 19.104], [-5.054, -2.453, 19.582], [-5.222, 2.639, 19.026], [-6.536, -3.875, 19.659], [-7.768, -0.093, 19.01], [-6.161, 4.047, 19.784], [-6.524, -1.208, 19.819], [-6.368, 1.363, 19.573], [-4.677, -2.557, 21.29], [-2.92, 0.182, 21.272], [-8.973, 2.49, 23.21], [-6.315, 3.474, 23.421], [-11.214, 0.78, 23.523], [-8.664, -0.157, 23.308], [-6.063, 0.793, 23.389], [-8.411, 5.209, 23.23], [-9.27, -2.768, 23.345], [-11.614, 3.454, 23.481], [-9.869, 4.622, 25.354], [-7.311, 4.717, 25.666], [-12.721, 2.05, 25.566], [-10.112, 1.988, 25.676], [-7.555, 2.066, 25.382], [-4.954, 1.928, 25.673], [-10.145, -0.742, 25.532], [-7.51, -0.579, 25.701], [-8.683, 3.398, 27.717], [-6.083, 3.398, 27.717], [-11.406, 0.734, 27.717], [-8.806, 0.734, 27.717], [-6.206, 0.734, 27.717], [-8.561, 6.063, 27.717], [-8.929, -1.93, 27.717], [-11.284, 3.398, 27.717], [-9.922, 4.731, 29.68], [-7.322, 4.731, 29.68], [-12.645, 2.066, 29.68], [-10.045, 2.066, 29.68], [-7.445, 2.066, 29.68], [-4.844, 2.066, 29.68], [-10.168, -0.598, 29.68], [-7.567, -0.598, 29.68]]}, "structure_relaxed_by_DFT": {"cell_angstrom": [[-4.955, 5.329, 0.0], [-5.446, -5.329, 0.0], [0.0, 0.0, 35.18]], "elements": ["O", "O", "O", "O", "O", "W", "O", "W", "W", "O", "W", "O", "O", "O", "O", "O", "O", "O", "O", "O", "O", "W", "O", "W", "W", "O", "W", "O", "O", "O", "O", "O", "O", "O", "O", "O", "O", "W", "O", "W", "W", "O", "W", "O", "O", "O", "O", "O", "O", "O", "O", "O", "O", "W", "O", "W", "W", "O", "W", "O", "O", "O", "O", "O", "Pt", "Pt", "Pt", "Pt", "Pt", "Pt", "Pt", "Pt", "Pt", "Pt", "Pt", "Pt", "Pt", "Pt", "Pt", "Pt", "Pt", "Pt", "Pt", "Pt", "Pt", "Pt", "Pt", "Pt", "Pt", "Pt", "Pt", "Pt", "Pt", "Pt", "Pt", "Pt"], "positions_angstrom": [[-7.886, 0.267, 5.506], [-4.631, 2.788, 5.5], [-6.612, -3.973, 7.449], [-1.372, -1.205, 7.168], [-6.393, -1.299, 7.172], [-2.588, -0.074, 7.977], [-6.269, 1.454, 7.33], [-5.461, -2.696, 7.947], [-4.825, 2.874, 7.171], [-3.939, -1.248, 7.955], [-7.607, 0.231, 7.167], [-3.675, 1.396, 7.634], [-3.988, -3.794, 7.674], [-9.043, -1.163, 7.599], [-5.77, -2.612, 9.642], [-2.152, -0.018, 9.65], [-7.35, 0.025, 9.49], [-5.255, 2.887, 9.48], [-4.104, -1.154, 11.272], [-3.635, 1.543, 11.218], [-3.922, -3.795, 11.185], [-2.76, -0.066, 11.748], [-9.214, -1.071, 11.279], [-5.391, -2.744, 11.793], [-4.925, 2.899, 11.188], [-6.543, -4.106, 11.836], [-7.568, 0.192, 11.204], [-6.404, 3.903, 11.801], [-6.691, -1.37, 11.801], [-6.222, 1.307, 11.624], [-4.888, -2.607, 13.429], [-2.996, 0.11, 13.436], [-8.197, 0.11, 13.567], [-4.643, 2.722, 13.574], [-6.472, -4.027, 15.3], [-1.497, -1.366, 15.156], [-6.634, -1.433, 15.152], [-2.366, 0.195, 15.74], [-6.302, 1.226, 15.196], [-5.173, -2.444, 15.763], [-5.143, 2.595, 15.21], [-4.01, -1.089, 15.738], [-7.947, -0.071, 15.25], [-3.677, 1.521, 15.811], [-3.89, -3.802, 15.788], [-9.296, -1.169, 15.713], [-5.562, -2.484, 17.48], [-2.084, 0.047, 17.468], [-7.347, -0.129, 17.348], [-5.523, 2.808, 17.338], [-3.842, -1.17, 19.11], [-3.73, 1.509, 19.065], [-8.878, 1.394, 19.13], [-2.416, 0.226, 19.602], [-9.114, -1.262, 19.183], [-5.044, -2.451, 19.594], [-5.178, 2.672, 19.023], [-6.518, -3.873, 19.669], [-7.743, -0.069, 19.03], [-6.194, 4.043, 19.775], [-6.497, -1.206, 19.823], [-6.346, 1.366, 19.516], [-4.614, -2.556, 21.274], [-2.94, 0.211, 21.261], [-8.926, 2.518, 23.187], [-6.314, 3.496, 23.39], [-11.148, 0.788, 23.406], [-8.619, -0.144, 23.202], [-6.065, 0.815, 23.33], [-8.404, 5.249, 23.205], [-9.271, -2.722, 23.267], [-11.576, 3.454, 23.401], [-9.9, 4.674, 25.347], [-7.322, 4.73, 25.626], [-12.714, 2.037, 25.462], [-10.115, 2.031, 25.624], [-7.54, 2.065, 25.388], [-4.93, 1.992, 25.618], [-10.16, -0.676, 25.468], [-7.556, -0.599, 25.633], [-8.711, 3.389, 27.651], [-6.111, 3.389, 27.651], [-11.434, 0.725, 27.651], [-8.834, 0.725, 27.651], [-6.234, 0.725, 27.651], [-8.589, 6.053, 27.651], [-8.957, -1.94, 27.651], [-11.312, 3.389, 27.651], [-9.95, 4.721, 29.614], [-7.35, 4.721, 29.614], [-12.673, 2.057, 29.614], [-10.073, 2.057, 29.614], [-7.473, 2.057, 29.614], [-4.872, 2.057, 29.614], [-10.196, -0.608, 29.614], [-7.595, -0.608, 29.614]]}, "notes_on_the_results": {"warnings": ["The first layer's atoms have moved sideways against one another by 0.5 Å in rms, so that layer has turned or rearranged under the rest of the film, and the results are for that structure. In PET-MAD this placing takes 0.43 J/m² to part, against a median of 0.42 for all 16."]}, "run_times": ["search of a film's placings with PET-MAD (96 atoms): 99 s on 16 vCPUs (AMD EPYC).", "r²SCAN+rVV10 relaxation of a slab, 5 runs (32 to 96 atoms): 42 to 336 s each on 16 vCPUs (AMD EPYC).", "r²SCAN+rVV10 levels of a slab (96 atoms): 82 s on 16 vCPUs (AMD EPYC)."]}